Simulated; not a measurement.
{"formula": "YAg5Cl8", "space_group": "I-4", "property": "refractive index and optical absorption", "method": {"name": "r²SCAN by independent particles, moved to HSE06's gap, without excitons, local fields, phonons or spin–orbit coupling", "program": "dft", "known_error": "In our tests on 54 crystals with direct gaps over 1.2 eV, it missed the refractive index measured below the gap by 3% on average, while Abbe numbers were about a quarter too high, and absorption near the edge was often only half the measured."}, "notes": ["The onsets share the error of HSE06's gap. In our tests on 80 compounds of Cu or Ag, HSE06 missed the measured gap by 0.35 eV on average, and was usually too narrow.", "The remaining notes are on the crystal's structure and ground state.", "r²SCAN puts Cu's and Ag's filled d levels too high, so such a compound's gap is typically 1 to 2 eV too narrow, and can close."], "values": {"refractive_index_at_long_wavelengths": 1.99, "electronic_permittivity": 3.97, "refractive_index_at_589_nm": 2.04, "refractive_index_at_589_nm_by_polarisation": {"across c": 2.04, "along c": 2.05}, "birefringence_at_long_wavelengths": 0.014, "birefringence_at_589_nm": 0.016, "abbe_number": 29, "onset_of_direct_absorption_at_1_per_μm_eV": 4.03, "onset_above_band_gap_eV": 0.72, "onset_of_direct_absorption_at_10_per_μm_eV": 4.95, "direct_absorption_at_589_nm_per_μm": 0, "efficiency_of_an_ideal_solar_cell_0.5_μm_thick_by_direct_absorption_percent": 0.1}, "structure": {"cell": {"a": 8.647, "c": 8.264}, "sites": [["Ag", "2a", 0, 0, 0], ["Ag", "8g", 0.1267, 0.2496, 0.6559], ["Y", "2c", 0, 0.5, 0.25], ["Cl", "8g", 0.0289, 0.3064, 0.9522], ["Cl", "8g", 0.0448, 0.2062, 0.3387]], "relaxed_in": "r²SCAN", "starting_structure": "a calculated one from the Alexandria database"}, "ground_state": {"method": "r²SCAN", "program": "dft", "energy_above_hull_meV_per_atom": 31, "magnetic_order": "none"}, "notes_on_the_results": {"notes": ["Every transition is moved up by 0.95 eV, which makes the least direct gap 3.56 eV, as in HSE06. The band gap in HSE06 is 3.31 eV, and without phonons nothing is absorbed between the two.", "The transition across r²SCAN's least direct gap, at Γ, is forbidden or nearly so: its Kane energy 2|p|²/m is under 0.01 eV. The first transition at that point whose mean Kane energy is 1 eV or more lies 0.97 eV higher.", "Direct absorption that is under 1 per μm, but can still matter in a thick piece, begins at the least direct gap of 3.56 eV.", "Some polarisation reaches 1 per μm at 4.02 eV, and at 4.11 eV all of them do, a spread of 0.09 eV. By axis, it is first reached at 4.02 eV across c and 4.11 eV along c.", "Up to 11 eV, the mean ε₂, smoothed by 0.1 eV, has a peak of 5.9 at 9.1 eV."]}, "run_times": {"this_property": ["HSE06 single point with band energies (14 atoms, 3×3×3 k-mesh, bands at 5 k-points): 43 s on 16 vCPUs (Intel Xeon).", "r²SCAN single point with independent-particle optics (14 atoms, 4×4×4 k-mesh, 145 bands, k·p interpolation between the k-points): 77 s on 4 vCPUs (Intel Xeon).", "r²SCAN single point with independent-particle optics (14 atoms, 4×4×4 k-mesh, 1 k-point for the optics, 32 empty bands): 34 s on 4 vCPUs (Intel Xeon).", "Together these used 19 vCPU-minutes."]}}